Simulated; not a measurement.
{"formula": "Sr2Pd3Al9", "space_group": "C2/c", "property": "plasma frequency and Fermi velocity", "method": {"name": "r²SCAN", "program": "The DFT code and BoltzTraP2 26.3.1", "known_error": "In our tests on 28 metals, its plasma frequencies missed the measured ones by 13% in the median and were mostly too high, most of all in the magnets Fe and FeSn, at 1.7 and 2.6 times the measured."}, "notes": ["BoltzTraP2 interpolated the bands from 2414 irreducible k-points. The sums over the Fermi surface are at 300 K, without spin–orbit coupling. The plasma frequency is Drude's, unscreened. All electrons are taken to have one mean free path λ, which isn't calculated. Correlations that make electrons heavier are left out."], "values": {"plasma_frequency_eV": 3.08, "rms_fermi_velocity_1e5_m_per_s": 6.04, "resistivity_times_mean_free_path_1e-16_ohm_m2": 32.9, "lowest_plasma_frequency_eV": 2.04, "highest_plasma_frequency_eV": 3.5, "resistivity_times_mean_free_path_along_best_axis_1e-16_ohm_m2": 25.9, "resistivity_times_mean_free_path_along_worst_axis_1e-16_ohm_m2": 68.3}, "structure": {"cell": {"a": 13.449, "b": 7.707, "c": 10.714, "beta": 114.91}, "sites": [["Sr", "8f", 0.1686, 0.0834, 0.2493], ["Pd", "4c", 0.25, 0.25, 0], ["Pd", "8f", 0.0849, 0.2442, 0.5004], ["Al", "4e", 0, 0.3783, 0.25], ["Al", "8f", 0.0595, 0.088, 0.9264], ["Al", "8f", 0.0978, 0.4167, 0.0472], ["Al", "8f", 0.1001, 0.3209, 0.7472], ["Al", "8f", 0.2231, 0.4194, 0.4298]], "relaxed_in": "r²SCAN", "starting_structure": "a calculated one from the Alexandria database"}, "ground_state": {"method": "r²SCAN", "program": "dft", "energy_above_hull_meV_per_atom": 3, "magnetic_order": "none"}, "notes_on_the_results": {"notes": ["The plasma frequency is 3.50 eV at 2° from a, 3.48 along b and 2.04 at 2° from the normal to the ab plane, with a root mean square of 3.08. On their own k-mesh, these sums have 0.18 states per eV and atom at the Fermi level.", "The resistivity times λ is 25.9 × 10⁻¹⁶ Ω m² at 2° from a, 26.4 along b and 68.3 at 2° from the normal to the ab plane, with a harmonic mean of 32.9."]}, "run_times": {"this_property": ["r²SCAN single point with band energies, 12 runs (28 atoms, 100 k-points): from 23 s (bands at 44 k-points) to 80 s (bands at 805 k-points) on 16 vCPUs (AMD EPYC), summing to 10 min.", "BoltzTraP2, band interpolation and Boltzmann transport, 5 runs (28 atoms, 7 bands): from 3 s (44 irreducible k-points) to 34 s (2,414 irreducible k-points) on 4 vCPUs (AMD EPYC), summing to 50 s.", "Together these used 2.8 vCPU-hours."]}}